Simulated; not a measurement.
{"formula": "Y4InSi", "space_group": "P2_1/m", "property": "orbital make-up of the electronic states", "method": {"name": "r²SCAN, with Löwdin's projections of the states", "program": "our DFT code", "known_error": "In our tests on 61 crystals, our DFT code and VASP agreed within 0.05 eV on a centre and 1 point on a share nine times in ten, but another choice of orbitals often changes a share by 10 to 60% of itself, and typically moves a centre by 0.1 eV, or by 0.3 for an early metal's d and 0.7 for a metal's p."}, "notes": ["Our DFT code projects the states on free atoms' orbitals, made orthogonal by Löwdin's method, and our own script averages over energy, so counts and shares are approximate.", "A shell's centre is the mean energy of the middle 80% of its filled states, over all its element's atoms, and its marks are the means around their 10% and 90% points. Its count includes its share of the bonds, so a formally empty shell has one too.", "Energies are from the Fermi level, and states are counted down to −17 eV. A shell may have gaps between its marks, so its centre is a mean and needn't be a level. Weight in a distant band can pull a mark far out, and the centre too.", "Densities of states are of both spins, and are converged to about 5%, except beside narrow peaks and in dips. Those at the Fermi level are averaged over about 0.1 eV, so beside a steep edge they take in its tail.", "The rest of the states lies in shells that aren't named, such as most elements' outer s, or in no orbital, as between the atoms. Most metals' empty p shells aren't projected on, so their neighbours' counts and shares take in part of that weight.", "The d shell of Y is wide enough to take in part of the neighbours' states, so its weight in the filled states and at the Fermi level can be too high.", "These states are calculated without spin–orbit coupling, which would split In 5p."], "caution": "The crystal's structure or ground state is in some doubt; see the notes after the results.", "values": {"filled_shells": {"Y 4d": {"electrons_per_atom": 2.0, "centre_eV": -1.48, "lower_mark_eV": -4.7, "upper_mark_eV": -0.2}, "In 5s": {"electrons_per_atom": 1.2, "centre_eV": -5.61, "lower_mark_eV": -6.2, "upper_mark_eV": -3.8}, "In 5p": {"electrons_per_atom": 2.6, "centre_eV": -1.53, "lower_mark_eV": -3.1, "upper_mark_eV": -0.5}, "Si 3p": {"electrons_per_atom": 3.2, "centre_eV": -2.28, "lower_mark_eV": -3.4, "upper_mark_eV": -1.1}}, "states_at_the_fermi_level_per_eV_per_atom": 0.6, "mean_states_per_eV_per_atom_in_ranges_from_the_fermi_level": {"−1.5 to 0 eV": 0.8, "−0.3 to 0 eV": 0.72, "0 to 0.3 eV": 0.81, "0 to 1.5 eV": 0.88}, "shares_at_the_fermi_level_percent": {"Y 4d": 80, "In 5p": 7, "Si 3p": 3, "In 5s": 1, "the rest": 10}, "states_at_the_fermi_level_per_eV_per_atom_of_its_element": {"Y 4d": 0.71, "In 5s": 0.02, "In 5p": 0.24, "Si 3p": 0.11}}, "structure": {"cell": {"a": 5.767, "b": 6.728, "c": 8.586, "beta": 99.72}, "sites": [["Y", "2e", 0.1515, 0.25, 0.0534], ["Y", "2e", 0.8076, 0.25, 0.6383], ["Y", "4f", 0.331, 0.5085, 0.746], ["In", "2e", 0.2348, 0.25, 0.4201], ["Si", "2e", 0.6507, 0.25, 0.9605]], "relaxed_in": "r²SCAN", "starting_structure": "a calculated one from the Alexandria database"}, "ground_state": {"method": "r²SCAN", "program": "our DFT code", "energy_above_hull_meV_per_atom": 61, "magnetic_order": "ferromagnetic", "kind_of_order_is_decided_in_this_method": false}, "notes_on_the_results": {"notes": ["Within 1.5 eV of the Fermi level the density of states, per eV and atom and averaged over about 0.1 eV, is highest (1.10) at +0.30 eV. Within 1.5 eV of the Fermi level it is lowest (0.60) at the Fermi level.", "The remaining notes are on the crystal's structure and ground state.", "The magnetic order is undecided, since a rougher run with opposed spins, which are slight within the atomic spheres, ended near or below parallel spins and wasn't followed up. DFT often gives a metal weak moments that the real one lacks, so this one's may not be real."]}, "run_times": {"this_property": ["Our DFT code, r²SCAN single point with density of states, 2 runs (12 atoms, 180 k-points, 960-point k-mesh for the density of states, spin-polarised): 2.0 to 3.8 min each on 16 vCPUs."]}}